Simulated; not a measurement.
{"formula": "Zr3RhN", "space_group": "Cmcm", "property": "orbital make-up of the electronic states", "method": {"name": "r²SCAN, with Löwdin's projections of the states", "program": "our DFT code", "known_error": "In our tests on 61 crystals, our DFT code and VASP agreed within 0.05 eV on a centre and 1 point on a share nine times in ten, but another choice of orbitals often changes a share by 10 to 60% of itself, and typically moves a centre by 0.1 eV, or by 0.3 for an early metal's d and 0.7 for a metal's p."}, "notes": ["Our DFT code projects the states on free atoms' orbitals, made orthogonal by Löwdin's method, and our own script averages over energy, so counts and shares are approximate.", "A shell's centre is the mean energy of the middle 80% of its filled states, over all its element's atoms, and its marks are the means around their 10% and 90% points. Its count includes its share of the bonds, so a formally empty shell has one too.", "What a shell has below the lowest energy that is counted, as in the 2s bands of N, O and F, is left out, so its count can be short.", "Energies are from the Fermi level, and states are counted down to −12 eV. A shell may have gaps between its marks, so its centre is a mean and needn't be a level. Weight in a distant band can pull a mark far out, and the centre too.", "Densities of states are of both spins, and are converged to about 5%, except beside narrow peaks and in dips. Those at the Fermi level are averaged over about 0.1 eV, so beside a steep edge they take in its tail.", "The rest of the states lies in shells that aren't named, such as most elements' outer s, or in no orbital, as between the atoms. Most metals' empty p shells aren't projected on, so their neighbours' counts and shares take in part of that weight."], "values": {"filled_shells": {"Zr 4d": {"electrons_per_atom": 2.8, "centre_eV": -2.3, "lower_mark_eV": -5.1, "upper_mark_eV": -0.4}, "Rh 4d": {"electrons_per_atom": 8.3, "centre_eV": -3.01, "lower_mark_eV": -3.8, "upper_mark_eV": -1.7}, "N 2p": {"electrons_per_atom": 4.1, "centre_eV": -4.81, "lower_mark_eV": -5.7, "upper_mark_eV": -2.9}}, "states_at_the_fermi_level_per_eV_per_atom": 0.52, "mean_states_per_eV_per_atom_in_ranges_from_the_fermi_level": {"−1.5 to 0 eV": 0.7, "−0.3 to 0 eV": 0.61, "0 to 0.3 eV": 0.56, "0 to 1.5 eV": 0.65}, "shares_at_the_fermi_level_percent": {"Zr 4d": 65, "Rh 4d": 20, "N 2p": 2, "the rest": 13}, "states_at_the_fermi_level_per_eV_per_atom_of_its_element": {"Zr 4d": 0.56, "Rh 4d": 0.51, "N 2p": 0.057}}, "structure": {"cell": {"a": 3.284, "b": 11.532, "c": 8.9}, "sites": [["Zr", "4c", 0, 0.0582, 0.25], ["Zr", "8f", 0, 0.371, 0.0596], ["Rh", "4c", 0, 0.7477, 0.25], ["N", "4a", 0, 0, 0]], "relaxed_in": "r²SCAN", "starting_structure": "a calculated one from the Alexandria database"}, "ground_state": {"method": "r²SCAN", "program": "our DFT code", "energy_above_hull_meV_per_atom": 0, "magnetic_order": "none"}, "notes_on_the_results": {"notes": ["Within 1.5 eV of the Fermi level the density of states, per eV and atom and averaged over about 0.1 eV, is highest (0.93) at +1.20 eV. Within 1.5 eV of the Fermi level it is lowest (0.49) at +0.45 eV."]}, "run_times": {"this_property": ["Our DFT code, r²SCAN single point with density of states (10 atoms, 484 k-points, 3,528-point k-mesh for the density of states): 40 s on 16 vCPUs (AMD EPYC)."]}}